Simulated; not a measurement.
{"step": "O2* → 2 O*", "face": "η₂-CuAl(001)", "about": "Part of a network of reactions for the thermal atomic layer deposition of CuAl on itself. The slab was cut from the crystal at rev-vdW-DF2's lattice (a = 12.064, b = 4.085, c = 6.914 Å), and is 11.3 Å thick, with its lowest 70% of atoms held and Al and Cu outermost. That cell is monoclinic, with β = 124.9°. In rev-vdW-DF2 it had the lowest surface energy of 43 endings of 6 low-index faces that aren't polar, each in its smallest cell, at chemical potentials midway between those of the film's equilibria with its two neighbouring solids. In rev-vdW-DF2's tests of this slab with Cl, CO and an adatom, a finer k-mesh than the energies' moved an energy of adsorption by up to 0.02 eV (1.6%), a wider cell (where the site was the same) by 0.01 eV (1.1%), and more held layers by 0.05 eV (3.6%), where the percentages are of those energies' mean size. The film is taken to be this form of the crystal, though it may grow in another, or be amorphous.", "method": "Plane-wave PAW DFT in our DFT code. rev-vdW-DF2 made the structures and vibrations, from starts that learned potentials proposed, and r²SCAN+rVV10, optB88-vdW and RPBE are single points on those structures. optB88-vdW is close kin to rev-vdW-DF2, so their agreement shows little, and RPBE has no dispersion, so it binds large fragments too weakly. A star marks what is adsorbed. Each fragment is alone in its cell on a clean face, where a film that grows is crowded and rough. Energies are electronic, with no zero-point energy unless they say so. The slab is Al60Cu55, with its lowest 80 atoms held, in a cell of 1.23 nm² by 25 Å, with a dipole correction. Its k-mesh is 2×2 shifted for structures and 3×3 shifted for energies, which are extrapolated from a Gaussian smearing of 0.2 eV. Each energy had a search for lower electronic states. rev-vdW-DF2's also tested for a magnet, and the other methods have spin only where it found one. Wavenumbers are with the slab held still, so by the reduced mass the stretch of a bond to one of its atoms is too low, by up to about half where that atom is much the lighter. Reactants and products are each at their lowest found, and apart, from runs that aren't among those timed here. For a metal complex that any cycle doses, a whole silane, H2, O2, O3 and N2O, that is only among the forms in which it lands from the gas. Free molecules and solids were relaxed in rev-vdW-DF2 too, in cells and meshes of their own, and each method has one cutoff for them and the slab. Atoms count as bonded within 1.22 times the sum of their covalent radii plus 0.1 Å, and hollows of different stacking aren't told apart.", "search": "The learned potential PET-MAD began 18 scans and 40 guesses with the bonds half made, and refined the lowest, which it also tried at 24 other places. Another learned potential climbed from 32 copies of the lowest tops. DFT tried 2 of the lowest paths, and a lower one may exist. Moves between sites and conformers are taken to be faster than the step. One calculator jumped between all these structures, which is the likely cause of any warning on its trajectory's energy.", "known_errors": ["Against 15 barriers of small molecules on Ru, Rh, Ir and NiAl, derived from measurements (three are those of functionals that match molecular beams, one of them RPBE), the mean absolute error was 0.41 eV (46% of the mean size) in rev-vdW-DF2, 0.50 (55%) in r²SCAN+rVV10, 0.35 (39%) in optB88-vdW and 0.16 (18%) in RPBE. On average rev-vdW-DF2 put the 7 from the gas 0.56 eV (77%) too low, the 5 splittings on the surface 0.29 eV (31%) too low and the 3 recombinations 0.28 eV (22%) too high. In rev-vdW-DF2, 29 differences between them of over 0.2 eV (0.87 on average) were 58% off, and 86% had the right sign. So rev-vdW-DF2 missed our pass mark (0.2 eV and 25%, with differences under 50% off and 85% right in sign). RPBE met it. Trends between faces are barely tested. No measured case had a halogen, a precursor or a large ligand, or was on Mo or a silicide.", "A random 162 steps were searched again on PET-MAD alone, about three times as hard and from another seed. In rev-vdW-DF2 its top was over 0.1 eV lower (about 14% of a typical barrier) in 24, and that much higher in 11. Only 10 of the lower ones were converged saddles that lead to the products, and those were at most 0.5 eV lower.", "As a test of the program alone, VASP made r²SCAN+rVV10 single points on the same structures for 1099 steps of smaller fragments without spin. Its barriers differed from our DFT code's by a mean 0.004 eV (0.6% of their mean size), and by at most 0.03."], "outcome": "The top is a saddle that was converged on DFT's forces, with a negative curvature along its mode. DFT relaxations from its two sides gave the structures before and after it. Those could stop at 0.05 eV/Å, so either may be a shelf and no true minimum. The saddle's mode hardly changes the reacting O–O distance, so it's mainly another motion, such as a turn, a slide or an approach to the slab.", "top_above_the_reactants_eV": {"rev-vdW-DF2": 0.03, "r²SCAN+rVV10": 0.06, "optB88-vdW": 0.03, "RPBE": 0.05, "range": "0.03 eV, of values near zero (0.03 eV without RPBE)"}, "top_above_the_free_molecule_eV": {"rev-vdW-DF2": -3.44, "r²SCAN+rVV10": -3.24, "optB88-vdW": -3.64, "RPBE": -2.76, "range": "0.88 eV, 27% of their mean size (0.40 eV without RPBE)", "signs": "agree"}, "reaction_energy_eV": {"rev-vdW-DF2": -3.96, "r²SCAN+rVV10": -3.99, "optB88-vdW": -4.13, "RPBE": -3.79, "range": "0.34 eV, 9% of their mean size (0.17 eV without RPBE)", "signs": "agree"}, "rates": {"about": "By transition-state theory, at kT/h over the highest in free energy of the top and the two sides, with no tunnelling, diffusion or count of equivalent paths. Where two fragments meet, a constant is per site, and is to be multiplied by both coverages. The adsorbate's atoms vibrate harmonically on a rigid slab, with imaginary modes and those under 50 cm⁻¹ raised to that, which understates the entropy of what is loosely bound.", "°C": [200, 300, 400], "forward": {"rev-vdW-DF2_zero_point_change_to_the_top_eV": -0.01, "rev-vdW-DF2_prefactor_over_the_top_at_300_°C_per_s": "2.0e+12", "log10_rate_constant_per_s": {"rev-vdW-DF2": [12.1, 12.1, 12.2], "r²SCAN+rVV10": [11.7, 11.9, 11.9], "optB88-vdW": [12.1, 12.1, 12.1], "RPBE": [11.8, 11.9, 12.0], "range": [0.4, 0.2, 0.3], "range_without_RPBE": [0.4, 0.2, 0.3]}}, "backward": {"rev-vdW-DF2_zero_point_change_to_the_top_eV": -0.02, "rev-vdW-DF2_prefactor_over_the_top_at_300_°C_per_s": "6.1e+12", "log10_rate_constant_per_s": {"rev-vdW-DF2": [-29.5, -22.1, -16.9], "r²SCAN+rVV10": [-30.1, -22.6, -17.3], "optB88-vdW": [-31.4, -23.7, -18.2], "RPBE": [-28.0, -20.9, -15.8], "range": [3.4, 2.8, 2.4], "range_without_RPBE": [1.9, 1.6, 1.3]}}, "from_the_gas": {"about": "Of an ideal gas that is trapped at every collision, and then either leaves or takes this step, on 15 sites a nm².", "collisions_per_site_and_s_at_10_Pa": [14000.0, 13000.0, 12000.0], "log10_chance_per_collision": {"rev-vdW-DF2": [0.0, 0.0, 0.0], "r²SCAN+rVV10": [0.0, 0.0, 0.0], "optB88-vdW": [0.0, 0.0, 0.0], "RPBE": [0.0, 0.0, 0.0], "range": [0.0, 0.0, 0.0], "range_without_RPBE": [0.0, 0.0, 0.0]}}}, "in_rev-vdW-DF2": {"apart": {"O2*": "O to 1 Al (×2)", "O*": "O to 2 Al"}, "along_the_path": {"before": {"eV_against_the_top_on_the_structures_mesh": -0.02, "parting_O1–O2_Å": 1.48, "bonded": "O to 1 Al (×2)"}, "top": {"eV_against_the_top_on_the_structures_mesh": 0.0, "parting_O1–O2_Å": 1.49, "bonded": "O to 1 Al (×2)"}, "after": {"eV_against_the_top_on_the_structures_mesh": -3.85, "parting_O1–O2_Å": 2.92, "bonded": "O to 2 Al (×2)"}}, "at_the_top": {"bonds_to_the_slab_Å": {"O1–Al(s)": [1.82], "O2–Al(s)": [1.81]}, "own_bonds_Å": {"O1–O2": 1.49}, "bader_charge_e": -1.64, "bader_charges_e": {"O1": -0.83, "O2": -0.81}, "work_function_eV": {"clean": 4.09, "with_it": 4.64}, "largest_move_of_a_slab_atom_Å": 0.45, "wavenumbers_cm-1": "62 164 229 457 489 762", "structure_Å": "O1 0.00 0.00 1.45; O2 0.85 -1.20 1.69; Al(s) 0.73 1.04 0.15; Al(s) 0.93 -2.30 0.26"}}, "doubts": ["Some of these results are doubtful; see the notes after them."], "notes_on_the_results": {"doubts": ["On a rigid slab the saddle has no imaginary mode, so its lowest one is left out of the rates.", "On PET-MAD the molecule broke as it landed in 29 of 40 tries, so it probably also has a faster way to split than this one."]}, "run_times": ["a search for a fragment's poses with the learned potential PET-MAD (117 atoms): 514 s on 16 vCPUs (Intel Xeon).", "a search for a step's saddles with the learned potential PET-MAD (117 atoms): 1,688 s on 16 vCPUs (Intel Xeon).", "rev-vdW-DF2 search for a saddle and its ends in our DFT code, with the learned potential PET-MAD choosing the steps, 2 runs (117 atoms): 1,485 to 2,501 s each on 16 vCPUs (Intel Xeon).", "rev-vdW-DF2 relaxation of a slab in our DFT code (115 atoms): 109 s on 16 vCPUs (Intel Xeon).", "rev-vdW-DF2 single point on a slab in our DFT code, with a search for lower electronic states, 3 runs (115 to 117 atoms): 31 to 521 s each on 16 vCPUs (AMD EPYC).", "r²SCAN+rVV10 single point on a slab in our DFT code, with a search for lower electronic states, 2 runs (115 to 117 atoms): 254 to 564 s each on 16 vCPUs (Intel Xeon).", "optB88-vdW single point on a slab in our DFT code, with a search for lower electronic states, 2 runs (115 to 117 atoms): 45 to 181 s each on 16 vCPUs (AMD EPYC, Intel Xeon).", "RPBE single point on a slab in our DFT code, with a search for lower electronic states, 2 runs (115 to 117 atoms): 65 to 71 s each on 16 vCPUs (AMD EPYC, Intel Xeon).", "searches for saddles and their ends with a learned potential, and not DFT (117 atoms): 26 s on one shared H100.", "rev-vdW-DF2 force constants of an adsorbate by finite differences in our DFT code (117 atoms): 246 s on 16 vCPUs (AMD EPYC)."]}